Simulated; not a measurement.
{"film": "fluorosilicate glass (SiOF) with 7% F", "gas": "NO", "method": "Plane-wave PAW DFT in VASP 6.6.1, at Γ, in fixed periodic cells with one neutral molecule or atom of the gas. The learned potential PET-MAD-S 1.6, with D3, proposed the sites and paths, and chose the optimiser's steps. It knows no spin, so it was shown N₂ in place of NO. The search can therefore miss places where NO takes an electron from the film or reacts with it. Any structure here was then relaxed on r²SCAN+rVV10's own forces, with a cutoff of 400 eV and VASP's standard PAW datasets for most non-metals. Those settings also gave the vibrations, and leave multiple bonds such as N₂'s about 1% too long. Energies are single points at those structures, with more accurate datasets and a cutoff of 600 eV, in r²SCAN+rVV10, rev-vdW-DF2, PBE0-D3(BJ) and r²SCAN. The last lacks long-range dispersion, and any of them may prefer another site or path than the first's. NO is held in its doublet, and DFT tried it both ways round at each proposed place. Energies have no zero-point or thermal term, unless they say so.", "cells": "The film is modelled by 5 periodic cells, with no surface, which were chosen from 12 for a low energy and a wide gap. Each was built from chosen groups, with no dangling bond, by Wooten, Winer and Weaire's bond switching on our own rough springs, at a chosen 2.1 g/cm³, so its chemistry is assumed, and a deposited film has more defects. The learned potential PET-MAD-S 1.6 then relaxed each, with or without a brief anneal, and kept whichever of 50 or more local disturbances lowered it, and r²SCAN+rVV10 relaxed it to zero stress. This case tried 5 of them, with their atoms relaxed again in VASP.", "check_against_measurements": "This case has no verdict of its own. r²SCAN+rVV10's medians, with zero-point energy, were compared with measurements by marks that were set beforehand. Plain, melt-quenched amorphous SiO₂ passes, against silica glass. For He, Ne, H₂, O₂, Ar and N₂ the barriers to diffusion are off by 0.11 eV (14%) on average, and the permeabilities, at 200 to 1,000 °C, by a factor of 5. With Kr too, the permeabilities' activation energies are off by 0.16 eV (19%). Ar's barriers are too high, and O₂'s and N₂'s too low. SiO₂ of ordinary density that was built by bond switching is too open: its permeabilities are about 30 times too high, and their activation energies just miss their mark of 25%. A looser set of four barriers to diffusion, whose real films may differ from these cells, is off by 44%, and misses its mark of 35%. He's in amorphous ZrSiO₄ is within 1%, and water's is too low by under 10% in SiO₂ and by about a quarter in porous SiCOH, but H₂'s in hydrogenated carbon is six times too high. Against membranes that probably have pores or defects, with no mark, the activation energies of He and H₂ in SiC:H are six to eight times too high, and in the most methylated SiCOH, He's is about 20% too high and CO₂'s a third of the measured one. So a deposited film may pass a gas far more easily than these cells do.", "known_errors": "These are of the barrier to permeation in r²SCAN+rVV10, with percentages of the values' mean size. A case's cells scatter by 0.42 eV (37%) on average, as a standard deviation, so a median of five is itself rough. In cells of 22 films, nearly all of light elements, eight k-points or single points in a second code (our DFT code) each moved it by under 0.01 eV (under 1%) on average. Relaxing at the final settings moved it by 0.02 eV (1%), mostly through one cell that fell by a fifth. In the learned potential, eight copies of the cell with one molecule lowered it by 0.04 eV (3%) on average, and by up to 0.12 eV, in the 20 that converged. A harder search from another seed gave the same value, to 0.03 eV, in 24 of 28 cells, a lower one in two, a higher one in one, and no path in one. ", "film_alone": {"atoms_in_a_cell": {"Si": 36, "F": 8, "O": 68}, "density_g_per_cm3": 2.19, "median_gap_at_Γ_eV": {"r²SCAN+rVV10": 6.45, "rev-vdW-DF2": 5.65, "PBE0-D3(BJ)": 8.45, "r²SCAN": 6.57}}, "definitions": "A cell's path is the lowest that was found on which the gas can go on without end, in any one direction, through the periodic film. A window is a narrow place between two voids, and a top is a maximum of the energy along a path. The barrier to permeation is the highest top's energy minus the free gas's, and is negative where the whole path lies below that. The barrier to diffusion is that top's energy minus the cell's lowest site's, for a gas that has come to equilibrium among the sites. The gas has to stay whole, with no new covalent bond, though it may bind to a metal's ion, and H₂O, NH₃, HF and H₂ to any cation. Nothing here includes pinholes, cracks, grain boundaries, pores wider than a cell or transport after a reaction, any of which can carry far more in a real film. The potential searched the windows, dropping any hop in which the gas reacts, and it alone shows that a path joins up. DFT converged those of its tops that could be the highest, and their rivals, and then relaxed to both sides of the highest. A ring is a loop of the film's bonds at that top. The gas is followed in straight lines from the top to the minima on both sides, and may cross the smallest ring well before or after the top, which counts only if that ring is still whole. A larger ring is also named if one was found around the gas at the top. A top's lowest vibration is taken for the one along the path, and is left out. The gas's vibrations are harmonic, with the film held. One whose force constant is negative or under 0.05 eV/Å² is listed as soft, and is raised to that wherever it's used. The film's strain energy is that of its atoms as they stand, with the gas taken away, minus the relaxed film's. Two of the film's atoms count as bonded up to 0.33 Å beyond their covalent radii's sum, but not a metal to a metal, Si or Ge, nor two cations that only share an edge. A bond is listed as broken or made only if their distance also changes by more than 0.5 Å.", "cells_with_a_value": 5, "doubts": ["Some of these results are doubtful; see the notes after them."], "median_barrier_to_permeation_eV": {"r²SCAN+rVV10": 0.3, "rev-vdW-DF2": 0.42, "PBE0-D3(BJ)": 0.48, "r²SCAN": 0.56}, "methods_with_dispersion_agree_on_that": {"on_the_sign": true, "spread_eV": 0.18, "as_a_percent_of_r²SCAN+rVV10's": 60}, "median_barrier_to_diffusion_eV": {"r²SCAN+rVV10": 0.63, "rev-vdW-DF2": 0.69, "PBE0-D3(BJ)": 0.71, "r²SCAN": 0.67}, "r²SCAN+rVV10's_medians_with_the_gas's_zero-point_energy_eV": {"permeation": 0.35, "diffusion": 0.65}, "rough_permeability": {"about": "By transition-state theory at each cell's highest top alone: (kT/h) × (q_top/q_gas) × exp(−E/kT) × L²/(3V) ÷ RT. E is the barrier to permeation with no zero-point energy, L the path's repeat and V the cell's volume. q_top is the partition function of the gas's vibrations there, less the lowest, and q_gas the free ideal gas's in a unit volume, both from the bottoms of their wells. Every method takes r²SCAN+rVV10's vibrations. For a dilute gas, the flux through a film is this times the difference in pressure, divided by the thickness. It leaves out other paths and tops, tunnelling, the film's own motion and any change in the film on heating. It's therefore uncertain by a power of ten at best, and by many where the barrier is high, the film is cold or the cells differ.", "median_log10_of_mol_per_m_s_Pa": {"25 °C": {"r²SCAN+rVV10": -21.2, "rev-vdW-DF2": -23.2, "PBE0-D3(BJ)": -24.1, "r²SCAN": -25.6}, "200 °C": {"r²SCAN+rVV10": -18.9, "rev-vdW-DF2": -20.2, "PBE0-D3(BJ)": -20.8, "r²SCAN": -21.7}, "400 °C": {"r²SCAN+rVV10": -17.7, "rev-vdW-DF2": -18.6, "PBE0-D3(BJ)": -19.0, "r²SCAN": -19.7}, "900 °C": {"r²SCAN+rVV10": -16.4, "rev-vdW-DF2": -16.9, "PBE0-D3(BJ)": -17.1, "r²SCAN": -17.5}}, "r²SCAN+rVV10's_in_each_cell": {"25 °C": [-22.9, -21.2, -26.4, -17.9, -15.4], "200 °C": [-20.2, -18.9, -22.4, -16.9, -15.2], "400 °C": [-18.8, -17.7, -20.3, -16.3, -15.0], "900 °C": [-17.2, -16.4, -18.0, -15.5, -14.7]}}, "by_cell": {"cell 1": {"search": "The potential tried 73 windows and relaxed 35 hops among 30 sites, in 29,754 force calls. The path repeats after 11.6 Å. DFT was run at 1 of its 3 tops, and at 0 of rival paths.", "highest_top": {"energy_above_the_free_gas_eV": {"r²SCAN+rVV10": 0.38, "rev-vdW-DF2": 0.5, "PBE0-D3(BJ)": 0.59, "r²SCAN": 0.64}, "r²SCAN+rVV10": {"it_is": "a converged saddle", "zero-point_energy_above_the_free_gas's_eV": 0.05, "gas's_wavenumbers_per_cm": [160, 180, 200, 260, 1980], "gas's_bonds_Å": [1.164], "nearest_contacts_Å": "O···O 2.61, O···O 2.64, N···O 2.67, O···O 2.70, O···O 2.82, N···O 2.82", "gas's_Bader_charge": -0.03, "gas's_share_of_its_free_spin": 0.97, "from_its_centre_to_the_untouched_film's_nearest_atom_Å": 2.09, "film's_largest_move_Å": "O 0.57", "film's_strain_energy_eV": 0.28, "film's_bonds_changed": "none", "gas's_atoms_from_its_centre_Å": "N -0.61 -0.11 0.02; O 0.54 0.09 -0.02", "film's_atoms_within_4_Å_of_that_centre": "O 0.31 1.34 2.27; O 0.54 -0.48 -2.66; O -1.06 1.61 -1.97; O 2.06 -1.87 -0.91; O -0.80 2.82 0.32; Si 0.93 -1.94 -2.08; O -0.40 -2.59 -1.48; O 1.55 -1.01 2.37; Si 0.44 -0.06 3.06; O -1.13 -2.66 1.09; Si -0.73 0.44 -3.03; O -0.97 -0.85 3.01; Si -0.54 2.63 1.90; Si -1.77 2.65 -0.96; Si -1.97 -1.83 2.21; O -3.14 -1.02 1.43; Si -1.22 -3.39 -0.35; F -2.01 -0.48 -3.16; O -3.19 2.07 -0.49"}}, "barrier_to_diffusion_eV": {"r²SCAN+rVV10": 0.65, "rev-vdW-DF2": 0.74, "PBE0-D3(BJ)": 0.8, "r²SCAN": 0.69}, "the_step_across_that_top_in_r²SCAN+rVV10": {"gas's_move_Å": 4.6, "film's_largest_move_Å": 0.3, "smallest_ring_found_that_the_gas_passes_through": "Si₇O₇", "top_above_the_minima_on_its_two_sides,_at_the_relaxations'_settings_eV": [0.1, 0.74]}}, "cell 2": {"search": "The potential tried 71 windows and relaxed 12 hops among 30 sites, in 15,270 force calls. The path repeats after 11.8 Å. DFT was run at 1 of its 4 tops, and at 0 of rival paths.", "highest_top": {"energy_above_the_free_gas_eV": {"r²SCAN+rVV10": 0.3, "rev-vdW-DF2": 0.42, "PBE0-D3(BJ)": 0.48, "r²SCAN": 0.56}, "r²SCAN+rVV10": {"zero-point_energy_above_the_free_gas's_eV": 0.04, "gas's_wavenumbers_per_cm": [80, 130, 230, 250, 1990], "gas's_bonds_Å": [1.164], "nearest_contacts_Å": "O···F 2.61, O···O 2.70, O···O 2.74, N···O 2.80, O···Si 2.84, N···O 2.89", "gas's_Bader_charge": -0.01, "gas's_share_of_its_free_spin": 0.97, "from_its_centre_to_the_untouched_film's_nearest_atom_Å": 2.02, "film's_largest_move_Å": "O 0.68", "film's_strain_energy_eV": 0.29, "film's_bonds_changed": "none", "gas's_atoms_from_its_centre_Å": "N -0.45 -0.41 -0.10; O 0.40 0.36 0.09", "film's_atoms_within_4_Å_of_that_centre": "O 1.52 -1.22 -1.79; O -1.73 1.44 1.56; O -0.34 -0.41 2.79; F 2.73 -0.75 0.44; O -0.97 2.62 -0.66; Si -1.82 0.12 2.46; Si 2.80 -0.53 -1.13; Si -2.24 2.20 0.24; O -2.67 -1.06 1.74; Si 0.55 -1.37 -3.07; O 2.89 1.04 -1.49; O -0.87 -1.99 -2.65; O -3.15 1.20 -0.67; O 0.31 0.07 -3.77; O -2.11 0.89 -3.09; O 0.18 -2.95 2.56; Si -0.39 3.53 -1.84"}}, "barrier_to_diffusion_eV": {"r²SCAN+rVV10": 0.63, "rev-vdW-DF2": 0.69, "PBE0-D3(BJ)": 0.71, "r²SCAN": 0.67}, "the_step_across_that_top_in_r²SCAN+rVV10": {"gas's_move_Å": 3.4, "film's_largest_move_Å": 0.8, "smallest_ring_found_that_the_gas_passes_through": "Si₁₁O₁₁", "top_above_the_minima_on_its_two_sides,_at_the_relaxations'_settings_eV": [0.07, 0.38]}}, "cell 3": {"search": "The potential tried 73 windows and relaxed 62 hops among 38 sites, in 45,219 force calls. The path repeats after 11.6 Å. DFT was run at 1 of its 6 tops, and at 3 of rival paths. It found a dip beside the highest, and so searched on beyond that.", "highest_top": {"energy_above_the_free_gas_eV": {"r²SCAN+rVV10": 0.59, "rev-vdW-DF2": 0.68, "PBE0-D3(BJ)": 0.77, "r²SCAN": 0.84}, "r²SCAN+rVV10": {"zero-point_energy_above_the_free_gas's_eV": 0.05, "gas's_wavenumbers_per_cm": [110, 190, 270, 280, 1990], "gas's_bonds_Å": [1.162], "nearest_contacts_Å": "N···F 2.38, O···F 2.48, N···O 2.57, O···O 2.59, O···O 2.74, N···Si 2.79", "gas's_Bader_charge": -0.03, "gas's_share_of_its_free_spin": 0.96, "from_its_centre_to_the_untouched_film's_nearest_atom_Å": 1.58, "film's_largest_move_Å": "F 0.94", "film's_strain_energy_eV": 0.54, "film's_bonds_changed": "none", "gas's_atoms_from_its_centre_Å": "N -0.50 0.15 0.33; O 0.44 -0.13 -0.29", "film's_atoms_within_4_Å_of_that_centre": "F -1.07 -0.77 -2.14; F -0.42 -1.40 2.12; O -1.73 1.69 -1.33; O 2.44 0.70 1.13; Si -2.24 0.24 -1.85; O 0.64 2.59 1.41; Si 1.66 1.61 2.18; O 2.96 -1.04 -0.85; O 1.08 -2.86 -1.42; O 0.92 0.62 3.21; Si -0.27 -0.43 3.38; O -3.32 -0.41 -0.85; Si 3.57 -0.12 0.34; O -1.96 3.06 0.87; O -1.19 -3.61 -0.31; O -3.42 0.23 1.74; O -2.97 -2.23 1.01; Si -2.60 2.87 -0.60; Si -3.76 -0.88 0.62; O 0.94 1.98 -3.27; Si 2.66 -2.51 -1.48; O -1.61 0.44 3.60; Si -0.56 3.68 1.39; O 2.81 2.45 -1.41"}}, "barrier_to_diffusion_eV": {"r²SCAN+rVV10": 0.93, "rev-vdW-DF2": 0.99, "PBE0-D3(BJ)": 1.06, "r²SCAN": 0.98}, "the_step_across_that_top_in_r²SCAN+rVV10": {"gas's_move_Å": 1.4, "film's_largest_move_Å": 0.8, "smallest_ring_found_that_the_gas_passes_through": "Si₉O₉", "top_above_the_minima_on_its_two_sides,_at_the_relaxations'_settings_eV": [0.06, 0.05]}}, "cell 4": {"search": "The potential tried 71 windows and relaxed 19 hops among 37 sites, in 16,245 force calls. The path repeats after 11.8 Å. DFT was run at 1 of its 3 tops, and at 2 of rival paths. It found a dip beside the highest, and so searched on beyond that.", "highest_top": {"energy_above_the_free_gas_eV": {"r²SCAN+rVV10": 0.12, "rev-vdW-DF2": 0.26, "PBE0-D3(BJ)": 0.27, "r²SCAN": 0.36}, "r²SCAN+rVV10": {"zero-point_energy_above_the_free_gas's_eV": 0.04, "gas's_wavenumbers_per_cm": [100, 130, 210, 220, 1950], "gas's_bonds_Å": [1.17], "nearest_contacts_Å": "N···O 2.66, N···O 2.66, N···O 2.76, N···O 2.97, O···O 3.00, O···O 3.03", "gas's_Bader_charge": -0.04, "gas's_share_of_its_free_spin": 0.99, "from_its_centre_to_the_untouched_film's_nearest_atom_Å": 2.41, "film's_largest_move_Å": "O 0.27", "film's_strain_energy_eV": 0.13, "film's_bonds_changed": "none", "gas's_atoms_from_its_centre_Å": "N 0.58 0.21 -0.08; O -0.51 -0.18 0.07", "film's_atoms_within_4_Å_of_that_centre": "O 0.37 -1.05 -2.42; O 0.45 0.16 2.67; O 0.16 2.39 1.38; O -0.70 1.37 -2.57; Si -0.43 1.51 2.60; Si 0.74 -2.49 -1.76; O 2.01 -2.31 -0.75; Si -0.80 -0.15 -3.07; O -0.51 -3.04 -0.94; O -1.97 1.19 2.31; O 0.33 3.29 -1.10; O -2.21 -0.80 -2.62; O -2.56 -2.55 0.64; Si -0.06 3.66 0.41; Si -1.32 -3.53 0.35; Si -0.41 2.94 -2.49; O -0.36 -3.52 1.63; Si 1.27 -0.76 3.69"}}, "barrier_to_diffusion_eV": {"r²SCAN+rVV10": 0.43, "rev-vdW-DF2": 0.54, "PBE0-D3(BJ)": 0.53, "r²SCAN": 0.48}, "the_step_across_that_top_in_r²SCAN+rVV10": {"gas's_move_Å": 4.0, "film's_largest_move_Å": 0.3, "smallest_ring_found_that_the_gas_passes_through": "Si₈O₈", "top_above_the_minima_on_its_two_sides,_at_the_relaxations'_settings_eV": [0.42, 0.1]}}, "cell 5": {"search": "The potential tried 72 windows and relaxed 35 hops among 48 sites, in 20,978 force calls. The path repeats after 17.0 Å. DFT was run at 4 of its 6 tops, and at 0 of rival paths. It found a dip beside the highest, and so searched on beyond that.", "highest_top": {"energy_above_the_free_gas_eV": {"r²SCAN+rVV10": -0.01, "rev-vdW-DF2": 0.16, "PBE0-D3(BJ)": 0.1, "r²SCAN": 0.22}, "r²SCAN+rVV10": {"it_is": "a converged saddle", "zero-point_energy_above_the_free_gas's_eV": 0.04, "gas's_wavenumbers_per_cm": [120, 140, 170, 200, 1980], "gas's_bonds_Å": [1.166], "nearest_contacts_Å": "N···F 2.58, O···O 2.75, O···O 2.81, N···O 2.84, O···O 2.90, N···O 2.97", "gas's_Bader_charge": 0.0, "gas's_share_of_its_free_spin": 0.97, "from_its_centre_to_the_untouched_film's_nearest_atom_Å": 2.49, "film's_largest_move_Å": "O 0.62", "film's_strain_energy_eV": 0.1, "film's_bonds_changed": "none", "gas's_atoms_from_its_centre_Å": "N -0.16 -0.50 -0.34; O 0.14 0.43 0.30", "film's_atoms_within_4_Å_of_that_centre": "F 2.19 -1.52 -0.07; O -2.59 1.01 -0.03; O -1.94 -0.77 1.85; O 2.06 1.40 -1.41; O 0.59 -1.18 2.67; Si -2.65 0.65 1.55; O -0.28 1.96 -2.47; Si 1.17 1.27 -2.72; O 0.89 -0.28 -3.11; Si -0.96 -1.61 2.81; O -1.90 1.81 2.39; F -3.09 -1.98 -0.91; Si 3.62 -1.21 -0.68; Si 3.47 1.70 -0.70"}}, "barrier_to_diffusion_eV": {"r²SCAN+rVV10": 0.33, "rev-vdW-DF2": 0.45, "PBE0-D3(BJ)": 0.37, "r²SCAN": 0.36}, "the_step_across_that_top_in_r²SCAN+rVV10": {"gas's_move_Å": 2.6, "film's_largest_move_Å": 0.3, "smallest_ring_found_that_the_gas_passes_through": "Si₁₂O₁₂", "top_above_the_minima_on_its_two_sides,_at_the_relaxations'_settings_eV": [0.24, 0.04]}}}, "notes_on_the_results": {"doubts": ["The search in cell 3 stopped at its limit, so a lower path is more likely to have been missed there."]}, "run_times": ["r²SCAN+rVV10 relaxation and vibrations of the free gas, in VASP (2 atoms): 623 s on 16 vCPUs (Intel Xeon).", "single points in r²SCAN+rVV10, then rev-vdW-DF2, then r²SCAN, then PBE0-D3(BJ), in VASP, 16 runs (2 to 114 atoms): 379 to 8,275 s each on 16 vCPUs (AMD EPYC, Intel Xeon).", "r²SCAN+rVV10 relaxation of the film alone, in VASP, 9 runs (112 atoms): 262 to 4,443 s each on 16 vCPUs (AMD EPYC).", "the search for sites and paths with the learned potential PET-MAD-S 1.6, 5 runs (114 atoms): 2,496 to 10,586 s each on 16 vCPUs (AMD EPYC).", "r²SCAN+rVV10 relaxation of the gas at a site, in VASP, 40 runs (114 atoms): 309 to 3,350 s each on 16 vCPUs (AMD EPYC, Intel Xeon).", "r²SCAN+rVV10 search for the saddle at a top, in VASP, 29 runs (114 atoms): 869 to 7,073 s each on 16 vCPUs (AMD EPYC, Intel Xeon).", "r²SCAN+rVV10 relaxations from both sides of the highest top, in VASP, 5 runs (114 atoms): 1,865 to 7,308 s each on 16 vCPUs (AMD EPYC).", "single points in r²SCAN+rVV10, in VASP, 10 runs (112 atoms): 270 to 523 s each on 16 vCPUs (AMD EPYC).", "r²SCAN+rVV10 vibrations of the gas in the held film, in VASP, 10 runs (114 atoms): 1,786 to 4,301 s each on 16 vCPUs (AMD EPYC, Intel Xeon)."]}